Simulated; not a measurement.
{"formula": "Sr2RhTaO6", "space_group": "Fm-3m", "property": "relaxed structure and formation energy", "method": {"name": "r²SCAN", "program": "dft", "known_error": "On oxides and halides in our tests, it missed measured formation enthalpies by 0.07 eV per atom and volumes by 1% on average. Its competing phases and elements may have used one too. Put on one zero, their energies agreed within 0.13 meV per atom in nine of ten, but about one magnetic run in fifty ended in another state."}, "notes": ["A learned potential took the relaxation's first steps, and DFT finished it. No distortion of lower symmetry was looked for, except any that an order of spins or orbitals brings, so the crystal may be unstable against one.", "The values with spin–orbit coupling rest on a further run, with no atom moved. All the others leave it out.", "The hull is built from a list of measured and predicted phases of these elements, in the same method. Most of those were relaxed by a learned potential and then loosely by DFT, which in a few left the potential's cell as it was.", "In our tests the cohesive energies of 22 transition metals missed by 0.4 eV per atom on average, and a compound carries its elements' errors in proportion.", "The formation energy is relative to fcc Sr (ferromagnetic in r²SCAN, unlike the real metal; the moments lower that metal by about 8 meV per Sr atom), fcc Rh, bcc Ta and O₂ molecules.", "In our tests on compounds of Rh, Ir, Pd, Pt or Au with oxygen or a halogen, the gap in r²SCAN was typically 30 to 50% narrower than HSE06's, which may itself be too wide."], "values": {"formation_energy_eV_per_atom": -2.739, "energy_above_hull_meV_per_atom": 9, "cohesive_energy_eV_per_atom": 6.14, "band_gap_eV": 1.76, "gap_is_direct": true, "least_direct_gap_eV": 1.76, "density_g_per_cm3": 7.33, "volume_Å3_per_atom": 12.57, "magnetic_order": "none", "formation_energy_with_spin_orbit_eV_per_atom": -2.74, "band_gap_with_spin_orbit_eV": 1.71, "least_direct_gap_with_spin_orbit_eV": 1.71, "dimensions_of_bonding": 3, "is_polar": false, "nearest_neighbours_Å": {"Ta–O": 1.96, "Rh–O": 2.01, "Sr–O": 2.81}, "neighbours": {"Sr": "12 O at 2.81 Å [SrO₁₂ cuboctahedron]", "Rh": "6 O at 2.01 Å [RhO₆ octahedron]", "Ta": "6 O at 1.96 Å [TaO₆ octahedron]", "O": "1 Ta at 1.96 Å, 1 Rh at 2.01 Å (Ta–O–Rh 180°) and 4 Sr at 2.81 Å"}, "shortest_distances_of_other_pairs_Å": {"Sr–Rh": 3.44, "Sr–Ta": 3.44, "Sr–Sr": 3.98, "Rh–Ta": 3.98}, "lowest_mixture_of_other_formulas": [{"formula": "Sr5Ta4O15", "space_group": "P-3c1", "share_of_atoms": 0.533, "formation_energy_eV_per_atom": -3.329, "structure_is_from": "the Materials Project"}, {"formula": "SrRh2O4", "space_group": "Pnma", "share_of_atoms": 0.311, "formation_energy_eV_per_atom": -1.602, "structure_is_by_analogy": true}, {"formula": "Sr4RhTaO8", "space_group": "Cmmm", "share_of_atoms": 0.156, "formation_energy_eV_per_atom": -2.842, "structure_is_by_analogy": true}], "energy_above_that_mixture_meV_per_atom": -23}, "structure": {"cell": {"a": 7.953}, "sites": [["Sr", "8c", 0.25, 0.25, 0.25], ["Rh", "4a", 0, 0, 0], ["Ta", "4b", 0.5, 0.5, 0.5], ["O", "24e", 0.2529, 0, 0]], "relaxed_in": "r²SCAN", "before_relaxation": {"source": "a calculated one from the Alexandria database", "space_group": "Fm-3m", "cell": {"a": 8.038}, "sites": [["Sr", "8c", 0.25, 0.25, 0.25], ["Rh", "4a", 0, 0, 0], ["Ta", "4b", 0.5, 0.5, 0.5], ["O", "24e", 0.2533, 0, 0]]}}, "notes_on_the_results": {"notes": ["Through its 12 O, Sr shares faces with 6 Sr, 4 Rh and 4 Ta, and corners with 12 Sr. Through its 6 O, Rh shares faces with 8 Sr, and corners with 6 Ta. Through its 6 O, Ta shares faces with 8 Sr, and corners with 6 Rh.", "The crystal lies 9 meV per atom above another structure of this formula, one from our own calculations in space group P2_1/c. That structure has a formation energy of −2.748 eV per atom and 12.5 Å³ per atom, and is listed with 20 atoms in its primitive cell. On its own mesh of k-points, that structure's gap is 1.6 eV in r²SCAN.", "No moments survive from a start with parallel spins.", "The band gap is direct, at X. The conduction bands are as low at Γ, to within 0.01 eV."]}, "run_times": {"relaxation_and_ground_state": ["The learned potential PET-MAD, first guess at the structure, which DFT may not use (10 atoms): 11 s on 4 vCPUs (Intel Xeon).", "r²SCAN single point, 3 runs (10 atoms): from 6 s (4×4×4 k-mesh) to 10 s (4×4×4 k-mesh, spin-polarised) on 4 vCPUs (AMD EPYC), summing to 23 s.", "r²SCAN relaxation (10 atoms, 4×4×4 k-mesh, 4 steps): 7 s on 4 vCPUs (AMD EPYC).", "r²SCAN single point with band energies, 2 runs (10 atoms, 4×4×4 k-mesh): 5 s (bands at 6 k-points) and 9 s (bands at 33 k-points) on 4 vCPUs (AMD EPYC).", "r²SCAN+SOC single point with band energies (10 atoms, 4×4×4 k-mesh, bands at 8 k-points): 10 s on 4 vCPUs (AMD EPYC).", "Together these used 4.3 vCPU-minutes."]}}